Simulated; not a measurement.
{"formula": "PdAu2Sn3", "space_group": "R-3c", "property": "orbital make-up of the electronic states", "method": {"name": "r²SCAN, with Löwdin's projections of the states", "program": "our DFT code", "known_error": "In our tests on 61 crystals, our DFT code and VASP agreed within 0.05 eV on a centre and 1 point on a share nine times in ten, but another choice of orbitals often changes a share by 10 to 60% of itself, and typically moves a centre by 0.1 eV, or by 0.3 for an early metal's d and 0.7 for a metal's p."}, "notes": ["Our DFT code projects the states on free atoms' orbitals, made orthogonal by Löwdin's method, and our own script averages over energy, so counts and shares are approximate.", "A shell's centre is the mean energy of the middle 80% of its filled states, over all its element's atoms, and its marks are the means around their 10% and 90% points. Its count includes its share of the bonds, so a formally empty shell has one too.", "Energies are from the Fermi level, and states are counted down to −12 eV, or −17 for Sn 5s and Sn 5p. A shell may have gaps between its marks, so its centre is a mean and needn't be a level. Weight in a distant band can pull a mark far out, and the centre too.", "Densities of states are of both spins, and are converged to about 5%, except beside narrow peaks and in dips. Those at the Fermi level are averaged over about 0.1 eV, so beside a steep edge they take in its tail.", "The rest of the states lies in shells that aren't named, such as most elements' outer s, or in no orbital, as between the atoms. Most metals' empty p shells aren't projected on, so their neighbours' counts and shares take in part of that weight.", "These states are calculated without spin–orbit coupling, which would split Au 5d and Sn 5p."], "structure": {"cell": {"a": 7.336, "c": 16.865}, "sites": [["Pd", "6b", 0, 0, 0], ["Au", "12c", 0, 0, 0.1676], ["Sn", "18e", 0.3435, 0, 0.25]], "relaxed_in": "r²SCAN", "starting_structure": "a calculated one from the Alexandria database"}, "values": {"filled_shells": {"Pd 4d": {"electrons_per_atom": 9.3, "centre_eV": -3.37, "lower_mark_eV": -5.2, "upper_mark_eV": -2.0}, "Au 5d": {"electrons_per_atom": 9.6, "centre_eV": -5.3, "lower_mark_eV": -6.7, "upper_mark_eV": -3.7}, "Sn 5s": {"electrons_per_atom": 1.6, "centre_eV": -7.27, "lower_mark_eV": -9.7, "upper_mark_eV": -1.9}, "Sn 5p": {"electrons_per_atom": 2.6, "centre_eV": -3.38, "lower_mark_eV": -7.0, "upper_mark_eV": -0.6}}, "states_at_the_fermi_level_per_eV_per_atom": 0.33, "mean_states_per_eV_per_atom_in_ranges_from_the_fermi_level": {"−1.5 to 0 eV": 0.44, "−0.3 to 0 eV": 0.36, "0 to 0.3 eV": 0.31, "0 to 1.5 eV": 0.35}, "shares_at_the_fermi_level_percent": {"Sn 5p": 58, "Sn 5s": 14, "Pd 4d": 9, "Au 5d": 8, "the rest": 10}, "states_at_the_fermi_level_per_eV_per_atom_of_its_element": {"Pd 4d": 0.18, "Au 5d": 0.084, "Sn 5s": 0.095, "Sn 5p": 0.39}}, "ground_state": {"method": "r²SCAN", "program": "our DFT code", "energy_above_hull_meV_per_atom": 8, "magnetic_order": "none"}, "notes_on_the_results": {"notes": ["Within 1.5 eV of the Fermi level the density of states, per eV and atom and averaged over about 0.1 eV, is highest (0.54) at −0.60 eV. Within 1.5 eV of the Fermi level it is lowest (0.30) at +0.15 eV."]}, "run_times": {"this_property": ["Our DFT code, r²SCAN single point with density of states (12 atoms, 6×6×6 k-mesh, 11×11×11 k-mesh for the density of states): 25 s on 16 vCPUs (AMD EPYC)."]}}